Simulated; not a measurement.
{"formula": "Mg3MoO6", "space_group": "R3", "property": "band gap under pressure", "method": {"name": "r²SCAN, from cells of slightly less and more volume with the shape and atoms relaxed, at 0 K", "program": "dft", "known_error": "In our tests of r²SCAN on nine mostly stiff crystals without moments, the gap's dE/d ln V was on average 1.0 eV from the measured one and its dE/dP 7 meV per GPa, though a soft crystal's error per GPa can be many times that."}, "notes": ["The remaining notes are on the crystal's structure and ground state.", "The gap in r²SCAN is typically 20 to 30% too narrow, by our tests."], "structure": {"cell": {"a": 5.125, "c": 13.8}, "sites": [["Mg", "3a", 0, 0, 0], ["Mg", "3a", 0, 0, 0.2163], ["Mg", "3a", 0, 0, 0.505], ["Mo", "3a", 0, 0, 0.7085], ["O", "9b", 0.034, 0.3337, 0.7737], ["O", "9b", 0.0453, 0.6736, 0.2799]], "relaxed_in": "r²SCAN", "starting_structure": "a calculated one from the Alexandria database"}, "values": {"gap_slope_with_pressure_meV_per_GPa": 7.5, "gap_slope_with_log_volume_eV": -1.13, "least_direct_gap_slope_with_log_volume_eV": -1.21, "hydrostatic_bulk_modulus_GPa": 150}, "ground_state": {"method": "r²SCAN", "program": "dft", "energy_above_hull_meV_per_atom": 44, "band_gap_eV": 2.82, "magnetic_order": "none"}, "notes_on_the_results": {"notes": ["With 2% less and more volume (steps of 0.02 in ln V), and the shape and atoms relaxed, the pressure changes by +3.16 and −2.84 GPa, which is a bulk modulus of 150 GPa. Each 1% of volume changes a by 0.30% and c by 0.39%.", "The r²SCAN gap changes by +25 meV when squeezed and by −21 meV when stretched, so dE/d ln V is −1.13 eV and dE/dP is 7.5 meV per GPa.", "The least direct gap changes by +26 meV when squeezed and by −23 meV when stretched, so its dE/d ln V is −1.21 eV and its dE/dP is 8.1 meV per GPa."]}, "run_times": {"this_property": ["r²SCAN relaxation in a fixed cell, 5 runs (10 atoms, 432 k-points): from 11 s (2 steps) to 18 s (5 steps) on 16 vCPUs (AMD EPYC), summing to 71 s.", "r²SCAN single point with band energies, 3 runs (10 atoms, 98 k-points, bands at 44 k-points): 10 to 17 s each on 4 vCPUs, summing to 38 s.", "Together these used 21 vCPU-minutes."]}}